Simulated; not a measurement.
{"formula": "Rb3Li2RhF9", "space_group": "P-3m1", "property": "band gap", "method": {"name": "HSE06, without phonons or spin–orbit coupling", "program": "dft", "known_error": "In our one test on a magnet of a 4d or 5d metal HSE06's gap was about 2 eV wider than the measured one, and in 44 magnetic insulators of 3d metals it missed by 0.7 eV on average."}, "notes": ["The least direct gap is taken within one spin.", "An atomic sphere holds only a third to three quarters of a 4d or 5d ion's spin.", "The remaining notes are on the crystal's structure and ground state.", "r²SCAN can choose the wrong magnetic order, or give one to a crystal that really has none."], "caution": "The crystal's structure or ground state is in some doubt; see the notes after the results.", "structure": {"cell": {"a": 5.883, "c": 7.478}, "sites": [["Rb", "1a", 0, 0, 0], ["Rb", "2d", "1/3", "2/3", 0.3132], ["Li", "2d", "1/3", "2/3", 0.9082], ["Rh", "1b", 0, 0, 0.5], ["F", "3e", 0.5, 0, 0], ["F", "6i", 0.1538, 0.8462, 0.6487]], "relaxed_in": "r²SCAN", "starting_structure": "a calculated one from the Alexandria database"}, "values": {"band_gap_eV": 2.27, "gap_type": "indirect", "valence_top_at": "L", "conduction_bottom_at": "Γ", "least_direct_gap_eV": 2.36, "least_direct_gap_at": "M", "sizes_of_the_largest_moments_within_atomic_spheres_μB": {"Rh": 0.63}}, "ground_state": {"method": "r²SCAN", "program": "dft", "energy_above_hull_meV_per_atom": 22, "band_gap_eV": 0.43, "magnetic_order": "ferromagnetic", "kind_of_order_is_decided_in_this_method": false}, "notes_on_the_results": {"notes": ["Both edges belong to the minority spin.", "The remaining notes are on the crystal's structure and ground state.", "The magnetic order is undecided, since the lowest states are too close to rank with confidence.", "The ground state leaves out spin–orbit coupling, which is strong on Rh, and can change or remove the moments, and with them the order and any gap."]}, "run_times": {"this_property": ["HSE06 single point with band energies (15 atoms, 36 k-points, bands at 3 k-points, spin-polarised): 63 s on 16 vCPUs (Intel Xeon)."]}}